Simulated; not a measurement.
{"formula": "Hf6ZnSb2", "space_group": "P-62m", "property": "Mössbauer parameters", "of": {"nucleus": "121Sb"}, "method": {"name": "r²SCAN", "program": "dft", "known_error": "In our tests its isomer shifts missed 16 measured ones by 0.5 mm/s on average, and its quadrupole couplings missed 83 measured ones of various elements, three of them Sb's, by 10% in the median."}, "notes": ["The parameters are for atoms at rest. Velocities are for the γ ray of 37.13 keV. The coupling is eQVzz, for the ground level's tabulated quadrupole moment Q of −543 mb (Stone, IAEA, INDC(NDS)-0833, 2021).", "The isomer shift is against InSb, from the density at the nucleus by a straight line that is fitted to the measured shifts of 16 sites. In our tests that line put InSb itself at +0.47 mm/s, and not at zero. How well it ranks similar crystals hasn't been tested.", "Spin–orbit coupling is left out, which can move the gradients at and beside Hf and Sb. In our tests it moved some heavy elements' by next to nothing, and Bi's in Bi₂Se₃ by over half."], "structure": {"cell": {"a": 7.578, "c": 3.803}, "sites": [["Hf", "3f", 0.4012, 0, 0], ["Hf", "3g", 0.7577, 0, 0.5], ["Zn", "1a", 0, 0, 0], ["Sb", "2d", "1/3", "2/3", 0.5]], "relaxed_in": "r²SCAN", "starting_structure": "a calculated one from the Alexandria database"}, "values": {"sites": {"Sb": {"isomer_shift_mm_per_s": 2.43, "quadrupole_coupling_mm_per_s": -1.01, "Vzz_1e21_V_per_m2": 2.3, "asymmetry": 0, "Vzz_axis": "along c"}}}, "ground_state": {"method": "r²SCAN", "program": "dft", "energy_above_hull_meV_per_atom": 0, "magnetic_order": "none"}, "notes_on_the_results": {"notes": ["By Löwdin's projections, Sb's valence shell holds 1.42 s and 3.71 p electrons, of which the p orbital along the axis of Vzz holds 1.21 electrons, and the two across it 1.25 each on average. These counts move charge from anions to cations, so they compare only between sites with like neighbours, and to about 0.03 electron. In our tests an imbalance of under 0.2 electron followed the gradient poorly. In a few test crystals an s electron was worth about −19 mm/s of shift, and a p electron +1."]}, "run_times": {"this_property": ["r²SCAN single point with electric field gradients (9 atoms, 2,662 k-points): 33 s on 16 vCPUs (AMD EPYC).", "r²SCAN single point with electric field gradients (9 atoms, 1,377 k-points): 72 s on 4 vCPUs (AMD EPYC).", "r²SCAN single point (9 atoms, 637 k-points): 57 s on 4 vCPUs (AMD EPYC).", "Together these used 17 vCPU-minutes."]}}